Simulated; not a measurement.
{"material": "amorphous Hf₇₃Ba₂₇ oxynitride with 49% N", "nominal_atomic_percent": {"Ba": 11.3, "Hf": 30.55, "N": 28.49, "O": 29.66}, "how_its_cells_were_made": "The learned potential PET-MAD-S 1.6 cooled 6 melts of about 98 atoms (starting temperature 4500 K) at 99 to 300 K/ps, with its pressure corrected to DFT's, to 45% of their starting temperature, and then to 300 K in a few ps. VASP, in r²SCAN+rVV10 without spin, then relaxed each glass's atoms and volume at 0 K. Springs kept the hot anions from pairing. So fast a quench leaves more disorder than a real glass has, and the composition may really crystallise or unmix.", "cell": "Number 3 of 6. One cell's values scatter about the glass's.", "atoms_in_the_cell": {"Ba": 11, "Hf": 30, "N": 28, "O": 29}, "structure": {"method": "A learned potential's quench, last relaxed in r²SCAN+rVV10 by our DFT code.", "cubic_cell_side_angstrom": 11.595, "positions_angstrom": {"Ba": [[0.03, 1.91, 11.15], [8.6, 8.84, 4.05], [4.55, 2.6, 0.94], [9.16, 2.33, 2.52], [8.62, 0.07, 5.76], [10.6, 4.16, 7.54], [2.33, 8.33, 4.94], [10.47, 8.12, 7.66], [5.1, 7.65, 3.0], [1.22, 2.17, 3.99], [4.65, 0.11, 5.04]], "Hf": [[0.84, 0.02, 7.35], [5.65, 11.33, 8.52], [7.31, 1.5, 10.47], [7.96, 7.71, 10.68], [2.16, 7.24, 11.26], [3.89, 4.16, 9.38], [5.13, 9.07, 11.19], [9.09, 10.88, 9.09], [11.18, 6.54, 4.66], [4.05, 4.51, 3.71], [7.79, 4.36, 11.19], [8.5, 5.85, 2.24], [5.09, 6.02, 11.56], [7.61, 5.48, 5.28], [6.17, 8.26, 8.08], [6.25, 10.89, 1.93], [6.65, 2.44, 7.43], [0.56, 4.89, 2.2], [10.59, 5.63, 10.74], [9.17, 10.2, 0.62], [3.32, 2.74, 6.81], [6.96, 5.13, 8.54], [11.22, 7.93, 1.59], [4.52, 5.75, 6.52], [11.53, 10.51, 3.76], [2.87, 10.78, 1.75], [3.12, 9.37, 8.16], [3.34, 0.61, 10.15], [1.04, 10.11, 10.61], [1.91, 6.38, 8.22]], "N": [[1.73, 8.43, 9.54], [9.45, 4.69, 0.78], [10.47, 11.11, 7.64], [1.9, 10.88, 3.5], [10.56, 9.89, 2.1], [10.0, 6.95, 2.9], [3.03, 5.78, 10.15], [8.56, 5.89, 9.77], [7.09, 9.44, 0.44], [6.49, 6.58, 6.97], [8.02, 9.08, 8.89], [5.68, 4.49, 10.37], [5.24, 4.05, 7.65], [2.74, 4.63, 7.54], [7.66, 3.18, 9.34], [1.74, 11.35, 9.08], [5.44, 0.76, 10.62], [3.66, 2.87, 4.88], [9.71, 8.03, 0.1], [3.95, 7.59, 0.51], [4.66, 1.29, 7.66], [5.21, 9.84, 7.17], [4.25, 10.17, 9.73], [7.56, 0.56, 8.4], [3.59, 7.46, 7.44], [2.17, 0.16, 0.15], [5.88, 7.47, 10.0], [0.52, 6.21, 0.52]], "O": [[7.3, 6.86, 3.67], [2.0, 10.18, 6.63], [11.56, 6.24, 9.0], [6.94, 1.72, 5.64], [1.51, 9.1, 0.78], [6.29, 10.05, 3.67], [8.16, 11.47, 1.99], [7.94, 4.18, 6.88], [4.56, 0.48, 2.32], [3.51, 6.11, 4.72], [4.94, 5.05, 1.88], [2.38, 4.23, 2.55], [0.04, 3.01, 1.79], [2.98, 2.59, 10.22], [9.42, 6.49, 5.75], [7.1, 6.23, 0.62], [8.89, 0.31, 10.94], [7.28, 2.63, 0.57], [1.46, 1.83, 6.73], [10.69, 10.37, 10.56], [5.71, 4.94, 4.89], [11.16, 8.92, 4.93], [10.68, 0.57, 4.35], [11.49, 4.64, 4.17], [8.36, 4.45, 3.68], [10.93, 3.87, 9.96], [0.76, 6.73, 6.41], [4.56, 9.74, 1.47], [0.96, 7.01, 3.15]]}}, "density": {"method": "The volume that VASP's r²SCAN+rVV10 gave after the learned potential's quench.", "known_error": "It was 4% from the measured density (root mean square) in 45 oxide glasses and dense films.", "g_per_cm3": 8.23}, "thermal_conductivity": {"method": "Calculated by the harmonic theory of Allen and Feldman, in r²SCAN+rVV10 without spin, by our plane-wave PAW DFT code. That relaxed the cell's atoms again at its volume, to 0.003 eV/Å, and found its force constants by perturbation theory, at 500 eV and Γ. They were interpolated to 4×4×4 wavevectors, with the long-ranged forces of the Born charges. A mode's diffusivity sums its couplings to the others by the heat flux, and we gave that sum's delta function a Gaussian's standard deviation of 0.94 meV, which is four spacings of the lower half of the modes. The modes have Bose–Einstein statistics, and the structure is frozen at every temperature. Anharmonicity, the long free paths of sound waves, any electrons' heat and a film's interfaces are left out.", "known_error": "It usually reads low, and it failed its check on films. For about 55 bulk oxide glasses at room temperature, it gave a median 0.8 of the measured value, and 0.65 to 1.1 for eight in ten. About a quarter of those were measured as diffusivities, which we multiplied by our own heat capacities. For 19 oxide and nitride films the median was 0.8 too, but that range was 0.5 to 1.6, and it predicted the changes between one laboratory's films no better than assuming none. In–Zn and In–Ga–Zn oxides read 0.45 to 0.75, and no oxide of Hf or Zr could be checked. Other temperatures are nearly unchecked, and the cold values can be much lower still, as Si₃N₄'s was at 100 K.", "at_300_k_w_per_m_k": 0.599, "along_x_y_and_z_at_300_k_w_per_m_k": [0.62, 0.612, 0.567], "by_temperature_w_per_m_k": {"100 K": 0.334, "150 K": 0.433, "200 K": 0.507, "250 K": 0.561, "300 K": 0.599, "400 K": 0.648, "500 K": 0.675, "600 K": 0.692}}, "dielectric_response": {"method": "Perturbation theory in r²SCAN+rVV10 by our DFT code, on a shifted 2×2×2 mesh, with the ions' part from the harmonic modes at Γ. One soft mode can dominate that part in a cell.", "known_error": "These weren't themselves checked against measurements. In 356 oxide cells both constants were a median 2% above those of a method in VASP, whose static constant erred by about 25% against measured oxides. That one was 1.6 to 1.8 times too high for five of nine films with much La or Zr, and only 0.4 to 0.6 of the four highest measured constants, those of Nb₂O₅, SrTa₂O₆, LaLuO₃ and a bismuth borate.", "electronic_dielectric_constant": 5.19, "static_dielectric_constant": 22.7, "mean_born_charges_e": {"Ba": 2.84, "Hf": 4.37, "N": -3.1, "O": -2.6}}, "notes_on_the_results": {"remarks": ["1 of the 6 melts showed Bragg peaks at first, and ended amorphous only when cooled again, faster."]}, "run_times": ["r²SCAN+rVV10 relaxation, perturbation theory with a field and Allen–Feldman sums in our DFT code (98 atoms): 974 s on 16 vCPUs (AMD EPYC)."]}